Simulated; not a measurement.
{"formula": "BrCl", "space_group": "Cmcm", "property": "effective masses", "method": {"name": "r²SCAN+rVV10 without spin–orbit coupling or phonons, as the bare bands' conductivity masses, averaged over each edge's carriers at 300 K", "program": "The DFT code and BoltzTraP2 26.3.1", "known_error": "In our tests against HSE06 with spin–orbit coupling, r²SCAN's mean masses were 8% off for the electrons of 12 semiconductors and 13% off for the holes of nine, which were mostly too light."}, "notes": ["A carrier's mass is the harmonic mean over directions.", "The distance to the next band is the least at one k-point, among the states within 0.1 eV of the edge.", "Coordinates of k are in the reciprocal axes of the conventional cell.", "The remaining notes are on the crystal's structure and ground state.", "The gap of a halide in r²SCAN+rVV10 is typically 25 to 35% too narrow, by our tests."], "values": {"electron_mass_mₑ": 1.8, "electron_masses_by_direction_mₑ": {"along c": 1.1, "along b": 1.8, "along a": 7.1}, "electron_density_of_states_mass_mₑ": 3.5, "effective_density_of_conduction_states_at_300_K_per_cm3": 1.7e+20, "conduction_bottom_at": "near k = (0.96, 0, 0.35)", "distance_to_the_next_conduction_band_eV": 0.0, "hole_mass_mₑ": 1.7, "hole_masses_by_direction_mₑ": {"along c": 0.69, "along a": 4.2, "along b": 8.9}, "hole_density_of_states_mass_mₑ": 3.0, "effective_density_of_valence_states_at_300_K_per_cm3": 1.3e+20, "valence_top_at": "zone-boundary point k = (1, 0, 0)", "distance_to_the_next_valence_band_eV": 0.98}, "structure": {"cell": {"a": 6.391, "b": 4.569, "c": 7.702}, "sites": [["Br", "4a", 0, 0, 0], ["Cl", "4c", 0, 0.313, 0.25]], "relaxed_in": "r²SCAN+rVV10", "starting_structure": "a calculated one from the Open Quantum Materials Database"}, "ground_state": {"method": "r²SCAN+rVV10", "program": "dft", "energy_above_hull_meV_per_atom": 0, "magnetic_order": "none"}, "run_times": {"this_property": ["r²SCAN+rVV10 single point with band energies, 6 runs (4 atoms, 96 k-points): from 6 s (bands at 1 k-point) to 13 s (bands at 320 k-points) on 4 vCPUs (Intel Xeon), summing to 59 s.", "BoltzTraP2, band interpolation and Boltzmann transport (4 atoms, 4 bands, 591 irreducible k-points): 9 s on 4 vCPUs (AMD EPYC).", "Together these used 4.5 vCPU-minutes."]}}